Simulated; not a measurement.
{"formula": "NbS", "space_group": "P6_3/mmc", "property": "surface energy and work function", "of": {"face": "(1 0 -1 1)", "termination": "half a plane of Nb, with S at 1.09 Å beneath it as cut"}, "method": {"name": "r²SCAN on a slab", "program": "dft", "known_error": "In our r²SCAN tests, work functions were 0.2 eV too low on average and up to 0.7 (37 faces of 16 crystals), and five elements' mean surface energies within 21% of measurement; compounds' are untested."}, "notes": ["The surface stress is rough: in our test on one face of a metal, it went from 0.8 to 1.9 N/m with the mesh and the thickness.", "The cut leaves half of one plane on each side, and a face that ends in a whole plane can have very different values.", "The cut breaks 21.0 Nb–Nb (3.30 to 3.31 Å) and 21.0 Nb–S (2.52 Å) bonds per nm², for the two new faces together.", "The slab is bare and stoichiometric. A learned potential (PET-OMat) chose its cut and starting positions, from which r²SCAN relaxed it. A reconstruction may have been missed, and no other thickness was tried."], "values": {"surface_energy_J_per_m2": 0.97, "work_function_eV": 3.58, "tensile_surface_stress_averaged_over_directions_N_per_m": 0.0, "outer_atoms_move_out_from_slab_middle_A": {"Nb": -0.26}}, "structure": {"cell": {"a": 3.299, "c": 6.624}, "sites": [["Nb", "2a", 0, 0, 0], ["S", "2c", "1/3", "2/3", 0.25]], "relaxed_in": "r²SCAN", "starting_structure": "a measured one from the Crystallography Open Database", "slab": {"atoms": 48, "thickness_A": 15.7, "surface_cell": {"a": 3.3, "b": 14.43, "gamma": 90.0}}}, "ground_state": {"method": "r²SCAN", "program": "dft", "energy_above_hull_meV_per_atom": 79, "magnetic_order": "none"}, "notes_on_the_results": {"notes": ["Another cut of this face gives 1.13 J/m², as the mean of its two sides."]}, "run_times": {"this_property": ["The learned potential PET-OMat, first guess at the structure, which DFT may not use (4 atoms): 9 s on 4 vCPUs (AMD EPYC).", "The learned potential PET-OMat, screening and relaxations of candidate slabs, 3 runs (at most 112 atoms): from 20 s (1 face) to 2.0 min (13 faces) on 16 vCPUs (AMD EPYC), summing to 3.1 min.", "r²SCAN relaxation in a fixed cell, 4 runs (cell with vacuum): from 21 s (24 atoms, 66 k-points, 6 steps) to 57 s (24 atoms, 55 k-points, 7 steps) on 16 vCPUs (AMD EPYC), summing to 2.5 min.", "r²SCAN single point, 5 runs: from 9 s (8 atoms, 1,700 k-points) to 48 s (48 atoms, 68 k-points, cell with vacuum) on 16 vCPUs (AMD EPYC), summing to 2.4 min.", "r²SCAN single point, 3 runs: from 25 s (4 atoms, 3,519 k-points) to 65 s (8 atoms, 1,700 k-points) on 4 vCPUs (AMD EPYC), summing to 2.2 min.", "Together these used 2.3 vCPU-hours.", "These runs were for 4 cuts of its faces together."]}}